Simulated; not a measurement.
{"formula": "FePaTcO6", "space_group": "P-31c", "property": "band gap", "method": {"name": "HSE06, without phonons or spin–orbit coupling", "program": "dft", "known_error": "In our tests on 44 magnetic insulators of 3d metals, HSE06 missed the measured gap, mostly an edge of absorption, by 0.7 eV on average, and was usually too wide."}, "notes": ["The least direct gap is taken within one spin.", "Spin–orbit coupling, which is left out, may narrow this gap, as it does those of UO₃'s forms by 0.4 to 1.0 eV (Wei et al., 2025).", "Without it, HSE06's gaps for four of those are 0.3 to 1.3 eV wider than the measured ones.", "HSE06's band edges were sought on its k-mesh, at points where the ground state's bands lie at or near their edges, and where its own levels pointed to a narrower gap. So a place that symmetry doesn't fix is usually taken from those bands, and is only rough.", "An atomic sphere holds only a third to three quarters of a 4d or 5d ion's spin.", "Coordinates of k are in the reciprocal axes of the conventional cell.", "The remaining notes are on the crystal's structure and ground state.", "Few compounds of Pa have been made, so a missing competing phase is likelier than usual.", "r²SCAN+U can choose the wrong magnetic order, or give one to a crystal that really has none."], "caution": "Some of these results are doubtful; see the notes after them.", "structure": {"cell": {"a": 5.349, "c": 8.702}, "sites": [["Fe", "2b", 0, 0, 0], ["Pa", "2c", "1/3", "2/3", 0.25], ["Tc", "2d", "2/3", "1/3", 0.25], ["O", "12i", 0.0251, 0.3419, 0.6261]], "relaxed_in": "r²SCAN+U (U = 2.5 eV on Fe)", "starting_structure": "a calculated one from the Alexandria database"}, "values": {"band_gap_eV": 2.35, "gap_type": "indirect", "valence_top_at": "near k = (0.56, −0.28, 0.26)", "conduction_bottom_at": "Γ", "least_direct_gap_eV": 2.4, "least_direct_gap_at": "near k = (0.56, −0.28, 0.26)", "band_gap_with_spin_orbit_eV": null, "sizes_of_the_largest_moments_within_atomic_spheres_μB": {"Fe": 4.07, "Tc": 1.61}}, "ground_state": {"method": "r²SCAN+U", "program": "dft", "energy_above_hull_meV_per_atom": 151, "band_gap_eV": 1.22, "band_gap_with_spin_orbit_eV": 1.22, "magnetic_order": "ferrimagnetic"}, "notes_on_the_results": {"notes": ["Both edges belong to the minority spin.", "HSE06 can hold up moments and open a false gap in a compound of a 4d or 5d metal that is really a metal, as many ruthenates and molybdates are.", "HSE06 with spin–orbit coupling isn't set up here for magnets. The change that the coupling makes in r²SCAN+U would leave a gap of 2.35 eV, but what it does to this partly filled shell there needn't hold in HSE06."]}, "run_times": {"this_property": ["HSE06 single point with band energies (18 atoms, 48 k-points, bands at 4 k-points, spin-polarised): 1.9 min on 16 vCPUs (AMD EPYC)."]}}